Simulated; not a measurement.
{"series": "Capture at the levels of Re_C in diamond", "what_changes": "the charge", "about": "These values are gathered from the members' own records, and the series may have further members that aren't given here. A pair of members is compared in the methods that have both. The methods disagree on it if two put it in opposite orders, each by more than any stated margin, and it's otherwise too close to tell if one is within that margin. Signs are counted likewise. A percentage is null where the mean size is within the margin. Agreement between methods doesn't show that they're right.", "quantities": [{"quantity": "the level above the valence band, in eV", "methods_and_checks": ["DFT, in supercells of 120 to 224 sites, with the screened hybrid HSE06, r²SCAN with 1/ε∞ of exact exchange (DD-r²SCAN), the middle-range hybrid HISS and plain r²SCAN. Each has its own band edges and its own curves, along the line between the two charges' minima. A small v is a vacancy. HSE06's levels passed their lab check, missing 55 measured ones, mostly in Si, Ge and GaN, by 0.13 eV on average (10% of the gap), while HISS's and r²SCAN's failed it. HSE06's differences within a host missed by 0.14 eV, nearly their own mean size, its only three in oxides were about 0.4 eV too shallow, and no gate oxide or silicon nitride was checked."], "members": [{"member": "(+1/0)", "HSE06": 1.55, "DD-r²SCAN": 1.74, "HISS": 1.93, "r²SCAN": 1.14}, {"member": "(0/-1)", "HSE06": 3.23, "DD-r²SCAN": 3.37, "HISS": 3.73, "r²SCAN": 2.66}], "agreement": {"margin": 0.03, "all methods": {"on_each_member's_sign": {"agree": 2, "disagree": 0}, "on_each_pair's_order": {"agree": 1, "disagree": 0}}, "DD-r²SCAN against HSE06": {"on_each_member's_sign": {"agree": 2, "disagree": 0}, "on_each_pair's_order": {"agree": 1, "disagree": 0}, "mean_difference": 0.165, "mean_absolute_difference_as_percent_of_the_mean_size": 6.9, "mean_absolute_difference_in_changes_between_members_as_percent_of_their_mean_size": 3.0}, "HISS against HSE06": {"on_each_member's_sign": {"agree": 2, "disagree": 0}, "on_each_pair's_order": {"agree": 1, "disagree": 0}, "mean_difference": 0.44, "mean_absolute_difference_as_percent_of_the_mean_size": 18.4, "mean_absolute_difference_in_changes_between_members_as_percent_of_their_mean_size": 7.1}, "r²SCAN against HSE06": {"on_each_member's_sign": {"agree": 2, "disagree": 0}, "on_each_pair's_order": {"agree": 1, "disagree": 0}, "mean_difference": -0.49, "mean_absolute_difference_as_percent_of_the_mean_size": 20.5, "mean_absolute_difference_in_changes_between_members_as_percent_of_their_mean_size": 9.5}}}, {"quantity": "the mean of the two charges' relaxation energies, in eV", "methods_and_checks": ["DFT, in supercells of 120 to 224 sites, with the screened hybrid HSE06, r²SCAN with 1/ε∞ of exact exchange (DD-r²SCAN), the middle-range hybrid HISS and plain r²SCAN. Each has its own band edges and its own curves, along the line between the two charges' minima. A small v is a vacancy. These missed their lab check: 20 in HSE06, mostly in GaN, were too large by 0.17 eV on average (53% of their mean), as an offset and not a factor, though changes within a host were good to 28%."], "members": [{"member": "(+1/0)", "HSE06": 0.04, "DD-r²SCAN": 0.04, "HISS": 0.04, "r²SCAN": 0.04}, {"member": "(0/-1)", "HSE06": 0.03, "DD-r²SCAN": 0.03, "HISS": 0.03, "r²SCAN": 0.03}], "agreement": {"margin": 0.03, "all methods": {"on_each_member's_sign": {"agree": 1, "disagree": 0, "too_close_to_tell": 1}, "on_each_pair's_order": {"agree": 0, "disagree": 0, "too_close_to_tell": 1}}, "DD-r²SCAN against HSE06": {"on_each_member's_sign": {"agree": 1, "disagree": 0, "too_close_to_tell": 1}, "on_each_pair's_order": {"agree": 0, "disagree": 0, "too_close_to_tell": 1}, "mean_difference": 0.0, "mean_absolute_difference_as_percent_of_the_mean_size": 0.0, "mean_absolute_difference_in_changes_between_members_as_percent_of_their_mean_size": null}, "HISS against HSE06": {"on_each_member's_sign": {"agree": 1, "disagree": 0, "too_close_to_tell": 1}, "on_each_pair's_order": {"agree": 0, "disagree": 0, "too_close_to_tell": 1}, "mean_difference": 0.0, "mean_absolute_difference_as_percent_of_the_mean_size": 0.0, "mean_absolute_difference_in_changes_between_members_as_percent_of_their_mean_size": null}, "r²SCAN against HSE06": {"on_each_member's_sign": {"agree": 1, "disagree": 0, "too_close_to_tell": 1}, "on_each_pair's_order": {"agree": 0, "disagree": 0, "too_close_to_tell": 1}, "mean_difference": 0.0, "mean_absolute_difference_as_percent_of_the_mean_size": 0.0, "mean_absolute_difference_in_changes_between_members_as_percent_of_their_mean_size": null}}}]}